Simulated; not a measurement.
{"formula": "Cs2NaVF6", "space_group": "C2/m", "property": "band gap", "method": {"name": "HSE06, without phonons or spin–orbit coupling", "program": "dft", "known_error": "In our tests on 44 magnetic insulators of 3d metals, HSE06 missed the measured gap, mostly an edge of absorption, by 0.7 eV on average, and was usually too wide."}, "notes": ["The least direct gap is taken within one spin.", "Excitations within a partly filled d shell can absorb light far below this gap.", "Coordinates of k are in the reciprocal axes of the conventional cell.", "The remaining notes are on the crystal's structure and ground state.", "r²SCAN+U can choose the wrong magnetic order, or give one to a crystal that really has none.", "With a U, an order of the d orbitals can distort a crystal far more than it really does."], "caution": "The crystal's structure or ground state is in some doubt; see the notes after the results.", "values": {"band_gap_eV": 3.64, "gap_type": "indirect, but nearly direct", "valence_top_at": "zone-boundary point k = (0.5, 0.5, −0.5)", "conduction_bottom_at": "zone-boundary point k = (0, 0, 0.5)", "least_direct_gap_eV": 3.66, "least_direct_gap_at": "zone-boundary point k = (0.5, 0.5, −0.5)", "sizes_of_the_largest_moments_within_atomic_spheres_μB": {"V": 1.56}}, "structure": {"cell": {"a": 10.87, "b": 6.248, "c": 10.774, "beta": 109.82}, "sites": [["Cs", "4i", 0.1268, 0, 0.3827], ["Cs", "4i", 0.2837, 0, 0.8468], ["Na", "4i", 0.4034, 0, 0.2103], ["V", "2a", 0, 0, 0], ["V", "2d", 0, 0.5, 0.5], ["F", "4i", 0.1848, 0, 0.1107], ["F", "4i", 0.3954, 0, 0.6167], ["F", "8j", 0.0386, 0.223, 0.891], ["F", "8j", 0.1102, 0.2852, 0.6156]], "relaxed_in": "r²SCAN+U (U = 1 eV on V)", "starting_structure": "a calculated one from the Materials Project"}, "ground_state": {"method": "r²SCAN+U", "program": "dft", "energy_above_hull_meV_per_atom": 0, "band_gap_eV": 1.81, "magnetic_order": "ferromagnetic", "kind_of_order_is_decided_in_this_method": false}, "notes_on_the_results": {"notes": ["Both edges belong to the majority spin.", "The remaining notes are on the crystal's structure and ground state.", "The crystal's structure is within 0.1 Å of space group R-3m.", "The crystal's relaxation began in space group R-3m with 20 atoms in the primitive cell, and didn't keep that symmetry.", "The magnetic order is undecided, since the lowest states are too close to rank with confidence."]}, "run_times": {"this_property": ["HSE06 single point with band energies (20 atoms, 24 k-points, bands at 3 k-points, spin-polarised): 69 s on 16 vCPUs (AMD EPYC)."]}}